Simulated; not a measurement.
{"formula": "La2Y3Pt4", "space_group": "P2_1/c", "property": "orbital make-up of the electronic states", "method": {"name": "r²SCAN, with Löwdin's projections of the states", "program": "our DFT code", "known_error": "In our tests on 61 crystals, our DFT code and VASP agreed within 0.05 eV on a centre and 1 point on a share nine times in ten, but another choice of orbitals often changes a share by 10 to 60% of itself, and typically moves a centre by 0.1 eV, or by 0.3 for an early metal's d and 0.7 for a metal's p."}, "notes": ["Our DFT code projects the states on free atoms' orbitals, made orthogonal by Löwdin's method, and our own script averages over energy, so counts and shares are approximate.", "A shell's centre is the mean energy of the middle 80% of its filled states, over all its element's atoms, and its marks are the means around their 10% and 90% points. Its count includes its share of the bonds, so a formally empty shell has one too.", "Energies are from the Fermi level, and states are counted down to −12 eV, or −17 for La 5d and Y 4d. A shell may have gaps between its marks, so its centre is a mean and needn't be a level. Weight in a distant band can pull a mark far out, and the centre too.", "Densities of states are of both spins, and are converged to about 5%, except beside narrow peaks and in dips. Those at the Fermi level are averaged over about 0.1 eV, so beside a steep edge they take in its tail.", "The rest of the states lies in shells that aren't named, such as most elements' outer s, or in no orbital, as between the atoms. Most metals' empty p shells aren't projected on, so their neighbours' counts and shares take in part of that weight.", "The d shells of La and Y are wide enough to take in part of the neighbours' states, so their weight in the filled states and at the Fermi level can be too high.", "The f shell of La is empty in the free atom, so its count is mixed in from other states, and its weight in the filled states and at the Fermi level depends much on the projection.", "These states are calculated without spin–orbit coupling, which would split Pt 5d."], "values": {"filled_shells": {"La 5d": {"electrons_per_atom": 2.1, "centre_eV": -2.54, "lower_mark_eV": -4.7, "upper_mark_eV": -0.3}, "La 4f": {"electrons_per_atom": 0.2, "centre_eV": -2.33, "lower_mark_eV": -4.1, "upper_mark_eV": -0.2}, "Y 4d": {"electrons_per_atom": 1.9, "centre_eV": -2.67, "lower_mark_eV": -4.7, "upper_mark_eV": -0.3}, "Pt 5d": {"electrons_per_atom": 9.0, "centre_eV": -3.59, "lower_mark_eV": -4.4, "upper_mark_eV": -2.7}}, "states_at_the_fermi_level_per_eV_per_atom": 0.77, "mean_states_per_eV_per_atom_in_ranges_from_the_fermi_level": {"−1.5 to 0 eV": 0.48, "−0.3 to 0 eV": 0.55, "0 to 0.3 eV": 0.96, "0 to 1.5 eV": 1.1}, "shares_at_the_fermi_level_percent": {"Y 4d": 38, "La 5d": 30, "Pt 5d": 7, "La 4f": 4, "the rest": 21}, "states_at_the_fermi_level_per_eV_per_atom_of_its_element": {"La 5d": 1.02, "La 4f": 0.13, "Y 4d": 0.88, "Pt 5d": 0.12}}, "structure": {"cell": {"a": 7.62, "b": 7.651, "c": 8.024, "beta": 108.97}, "sites": [["La", "4e", 0.3013, 0.1769, 0.4104], ["Y", "2a", 0, 0, 0], ["Y", "4e", 0.2549, 0.6634, 0.2505], ["Pt", "4e", 0.0012, 0.1341, 0.6255], ["Pt", "4e", 0.4063, 0.5387, 0.6311]], "relaxed_in": "r²SCAN", "starting_structure": "a calculated one from the Alexandria database"}, "ground_state": {"method": "r²SCAN", "program": "our DFT code", "energy_above_hull_meV_per_atom": 0, "magnetic_order": "none"}, "notes_on_the_results": {"notes": ["Within 1.5 eV of the Fermi level the density of states, per eV and atom and averaged over about 0.1 eV, is highest (1.29) at +0.65 eV. Within 1.5 eV of the Fermi level it is lowest (0.36) at the lower end of that range."]}, "run_times": {"this_property": ["Our DFT code, r²SCAN single point with density of states (18 atoms, 5×5×5 k-mesh, 9×9×9 k-mesh for the density of states): 1.7 min on 16 vCPUs (AMD EPYC)."]}}